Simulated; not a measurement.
{"formula": "YNiSb", "space_group": "F-43m", "property": "point defect", "of": {"defect": "Sb vacancy"}, "method": {"name": "DD-RSH-CAM supercell at one k-point, with the atoms held where r²SCAN left them after a search in PBEsol, and corrected for its size", "program": "VASP 6.6.1, with our DFT code for the band gap and the permittivities, and pydefect 0.10.1 for the correction"}, "notes": ["This method can miss carriers that trap themselves on low-spin Co in its oxides, so it may miss one on Ni here, and a shallow level may in truth be deep.", "A shallow level's depth isn't the hybrid's own, since the model takes its mass and permittivity from the study in r²SCAN."], "caution": "Some of these results are doubtful; see the notes after them.", "structure": {"cell": {"a": 6.33}, "sites": [["Y", "4a", 0, 0, 0], ["Ni", "4c", 0.25, 0.25, 0.25], ["Sb", "4b", 0.5, 0.5, 0.5]], "relaxed_in": "r²SCAN", "starting_structure": "a measured one from the Crystallography Open Database"}, "values": {"host_band_gap_eV": 0.19, "stable_charges": [1, 0], "transition_levels": [{"charges": "+1/0", "above_valence_band_eV": 0.16, "below_conduction_band_eV": 0.03, "kind": "shallow donor"}]}, "ground_state": {"method": "r²SCAN", "program": "our DFT code", "energy_above_hull_meV_per_atom": 0, "magnetic_order": "none"}, "notes_on_the_results": {"notes": ["Charges from +3 to −1 were calculated, in a supercell of 48 atoms whose images lie 11.0 Å apart. There, at one mean-value k-point, away from Γ, VASP relaxed 13 defect structures with PBEsol, and then, with r²SCAN, the best at each charge that the defect held. A relaxation stops, often at its first step in the second functional, once it is predicted to gain under 4 meV more in the first or 8 meV in the second, and that gain is counted. One that runs out of steps may have up to 50 meV left. The size correction (after Kumagai and Oba) uses a static permittivity of 19.7.", "VASP then ran DD-RSH-CAM on two of the defect's structures and on the perfect cell, with the atoms held. Those are the states that were stable in r²SCAN or might become so, and the hybrid hasn't tested any other charge. The valence-band top is the perfect cell's highest level, moved by r²SCAN's step from its k-point to the true top, and the gap of 0.2 eV is DD-RSH-CAM's by our DFT code. These values leave out spin–orbit coupling, which narrows the ground state's gap by 0.04 eV. DD-RSH-CAM's share of exact exchange falls from 100% at short range to 6% at long range, which is the inverse of the crystal's electronic permittivity, and is half way between at 0.4 Å. Where a band edge is made of d levels whose shell isn't full, DD-RSH-CAM's gap can be far too wide: by 1 to 3 eV in the monoxides from MnO to NiO (Liu et al., 2020, J. Phys.: Condens. Matter 32, 015502). In our tests it is 0.7 eV too wide in TiO₂, whose shell is empty, and in LiCoO₂, whose cobalt has no moment, it is 6.5 eV where HSE06 gives 4.2.", "As the Fermi level rises through the gap, the defect's charge goes from +1 to 0. (+1/0) is shallow: no deeper state of its electron was found, and a hydrogen-like model with a calculated band mass of 0.76 free-electron masses binds it by roughly 0.027 eV. No negative state was found to be stable in the gap.", "Counting from the valence-band top, the study from r²SCAN's energies, in HSE06's gap of 0.4 eV, has (+1/0) at 0.21 eV. That puts (+1/0) 0.24 eV below HSE06's conduction-band bottom.", "At a charge of +1, its 4 nearest Ni (at first 2.74 Å away) move about 0.25 Å outwards, and its 6 nearest Y (at first 3.17 Å away) move about 0.05 Å inwards.", "In DD-RSH-CAM some of the charge is in a band at a charge of 0, so that state is left out.", "These further numbers aren't settled. A state at a charge of 0 isn't counted, since some of the charge is in a band. If it is counted, then by DD-RSH-CAM's own states, at +1 and 0, (+1/0) lies 0.03 eV inside the conduction band. The energy of so spread an electron depends on the cell. At its one k-point, the perfect crystal's lowest empty level lies 0.24 eV above the conduction-band bottom, and the electron gains up to 0.12 eV by exchange with itself.", "The remaining notes are on the crystal's structure and ground state.", "Without spin–orbit coupling, a narrow gap in r²SCAN of a compound of Sb, Te, Hg or Tl can be too wide as well as too narrow."], "on_the_method": {"known_error": "This sort of defect wasn't checked systematically, but donors' levels deeper than 0.1 eV were 0.4 eV from measured ones on average, and anion vacancies' 0.2 eV."}}, "run_times": {"this_property": ["Our DFT code, r²SCAN DFPT permittivity and Born charges with their ground state (3 atoms, 7×7×7 k-mesh, further k-points of its own for the field's response): 15 s on 4 vCPUs (AMD EPYC).", "Our DFT code, RPA@r²SCAN dielectric matrix at one q-point with its ground state (3 atoms, 2×2×2 k-mesh, 569 empty bands, 150 eV screening cutoff): 5 s on 4 vCPUs (AMD EPYC).", "Our DFT code, DD-RSH-CAM single point (3 atoms, 6×6×6 k-mesh): 14 s on 16 vCPUs (AMD EPYC).", "Our DFT code, DD-RSH-CAM's screened stand-in single point with band energies (3 atoms, 6×6×6 k-mesh, bands at 1 k-point): 21 s on 16 vCPUs (AMD EPYC).", "Our DFT code, r²SCAN single point (3 atoms, 5×5×5 k-mesh): 6 s on 4 vCPUs (AMD EPYC).", "Our DFT code, HSE06 single point with band energies (3 atoms, 6×6×6 k-mesh, bands at 1 k-point): 15 s on 16 vCPUs (AMD EPYC).", "Our DFT code, r²SCAN single point with band energies (3 atoms, 7×7×7 k-mesh, bands at 4 k-points): 5 s on 4 vCPUs (AMD EPYC).", "Our DFT code, r²SCAN DFPT Γ-point phonons, permittivity and Born charges with their ground state (3 atoms, 7×7×7 k-mesh, further k-points of its own for the field's response): 22 s on 4 vCPUs (AMD EPYC).", "pydefect, finite-size charge corrections, 17 runs: 2 to 3 s each on 4 vCPUs (AMD EPYC), summing to 39 s.", "Its runs, timed or not, include those on the perfect crystal, and the semilocal search for the defect's structures."]}}